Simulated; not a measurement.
{"material": "amorphous Sb₈Ge₅S₅₀Te₃₇", "nominal_atomic_percent": {"Ge": 5.0, "S": 50.0, "Sb": 8.0, "Te": 37.0}, "how_its_cells_were_made": "A learned potential (a NEP) cooled 6 melts of about 100 atoms (starting temperature 1200 K) at 0.7 K/ps, under 0.3 GPa, and another, PET-MAD, annealed them. VASP, in r²SCAN+rVV10 without spin, then relaxed each glass's atoms and volume at 0 K. The melts were cooled under a load, which was chosen to bring six trial glasses near their measured densities. So fast a quench leaves more disorder than a real glass has, and the composition may really crystallise or unmix.", "cells": 6, "density": {"method": "The volume that VASP's r²SCAN+rVV10 gave after the learned potential's quench.", "known_error": "It was about 4% under the measured density in 32 chalcogenide glasses and films.", "g_per_cm3": 4.2}, "thermal_conductivity": {"method": "Calculated by the harmonic theory of Allen and Feldman, in r²SCAN+rVV10 without spin, by our plane-wave PAW DFT code. That relaxed each cell's atoms again at its volume, to 0.003 eV/Å, and found its force constants by perturbation theory, at 300 eV and Γ. They were interpolated to 4×4×4 wavevectors, with the long-ranged forces of the Born charges. Those forces are left out in cells 1, 2, 3, 4 and 5, where the filled and empty levels at that k-point, which may be a defect's, lie within 0.5 eV, and the levels there are smeared by 0.05 eV. A mode's diffusivity sums its couplings to the others by the heat flux, and we gave that sum's delta function a Gaussian's standard deviation of 0.4 to 0.42 meV, which is four spacings of the lower half of the modes. The modes have Bose–Einstein statistics, and the structure is frozen at every temperature. Anharmonicity, the long free paths of sound waves, any electrons' heat and a film's interfaces are left out.", "known_error": "It usually reads low, and it failed its check on changes. For about 35 chalcogenide glasses and films at room temperature, it gave a median of about 0.75 of the measured value, and 0.6 to 1.15 for eight in ten. Most bulk selenides read about 0.7, as did Ge₂Sb₂Te₅, the best-measured film, while one laboratory's films and two Te-rich glasses mostly read high. It followed the changes among bulk Ge–Ga–Se glasses, but among like tellurides it did worse than assuming none. Other temperatures are unchecked, and many such glasses soften or crystallise below 600 K.", "numerical_tests": "In tests on about ten chalcogenide cells, another k-point moved the value at 300 K by up to 4%, and the recommended 500 eV by about 1% at most. Leaving out the Born charges' forces lowered it by 2 to 6%. VASP's force constants, with our own sum, gave 7% more in one cell. Twice the atoms moved GeSe₂'s by −1 ± 3%.", "cautions": ["Some of these results are doubtful; see the notes after them."], "at_300_k_w_per_m_k": 0.147, "its_standard_error_over_the_cells": 0.005, "by_cell_at_300_k_w_per_m_k": {"1": 0.139, "2": 0.164, "3": 0.139, "4": 0.161, "5": 0.13, "6": 0.15}, "thermal_diffusivity_at_300_k_mm2_per_s": 0.115, "by_temperature_w_per_m_k": {"100 K": 0.134, "150 K": 0.141, "200 K": 0.144, "250 K": 0.146, "300 K": 0.147, "400 K": 0.148, "500 K": 0.148, "600 K": 0.149}, "notes_on_the_results": {"cautions": ["In cells 2 and 3, some interpolated modes away from Γ are imaginary, and are left out."]}}, "minimum_thermal_conductivity": {"method": "Cahill and Pohl's formula, for comparison, with the speeds of sound from Voigt's averages of VASP's r²SCAN+rVV10 elastic constants. For those a learned potential proposed how the ions follow a strain.", "known_error": "It reads high. For about 35 chalcogenides, the value at 300 K was a median 1.3 times the measured one, and 1.1 to 2.1 for eight in ten. Such cells' Young's moduli average about 14% under the measured ones, so the speeds are probably a little low.", "longitudinal_and_transverse_speeds_km_per_s": [2.34, 1.26], "at_300_k_w_per_m_k": 0.27, "at_high_temperature_w_per_m_k": 0.28}, "thermodynamics": {"method": "Our harmonic sums over the same r²SCAN+rVV10 modes of our DFT code, at constant volume.", "known_error": "They weren't checked against measurements. They leave out anharmonicity, expansion, the glass transition and the configurational entropy.", "heat_capacity_j_per_g_k": {"100 K": 0.216, "150 K": 0.258, "200 K": 0.281, "250 K": 0.295, "300 K": 0.303, "400 K": 0.312, "500 K": 0.317, "600 K": 0.319}, "vibrational_entropy_at_300_k_j_per_k_and_mole_of_atoms": 40.4, "zero_point_energy_mev_per_atom": 30.0}, "vibrations": {"method": "Our sums over the same harmonic r²SCAN+rVV10 modes and Allen–Feldman diffusivities of our DFT code, with the cells pooled. A participation ratio is 1 where all atoms share a mode's energy equally.", "known_error": "They weren't checked against measurements. In four cells of various glasses, VASP's wavenumbers agreed within about 5 cm⁻¹ (root mean square). So small a cell describes the lowest band poorly, and overstates a localised mode's participation ratio.", "columns": ["per cent of the modes", "their mean diffusivity in mm²/s", "per cent of the conductivity at 300 K", "their mean participation ratio at Γ", "per cent of the infrared intensity at Γ, by the Born charges of cell 6"], "by_wavenumber_per_cm": {"0 to 50": [17.8, 0.297, 49.1, 0.36, 4.5], "50 to 100": [23.6, 0.148, 32.2, 0.35, 11.4], "100 to 150": [16.7, 0.071, 10.7, 0.25, 9.9], "150 to 200": [12.4, 0.038, 4.2, 0.15, 16.5], "200 to 250": [3.6, 0.025, 0.8, 0.04, 12.0], "250 to 300": [8.0, 0.026, 1.7, 0.07, 14.4], "300 to 350": [8.6, 0.015, 1.0, 0.06, 13.3], "350 to 400": [5.1, 0.006, 0.2, 0.05, 10.3], "400 to 450": [2.5, 0.004, 0.1, 0.04, 7.1], "450 to 500": [1.4, 0.001, 0.0, 0.03, 0.3], "500 to 550": [0.4, 0.0, 0.0, 0.02, 0.3], "550 to 600": [0.1, 0.0, 0.0, 0.02, 0.0]}}, "run_times": ["r²SCAN+rVV10 relaxation, perturbation theory and Allen–Feldman sums in our DFT code, 5 runs (100 atoms): 601 to 947 s each on 16 vCPUs (AMD EPYC).", "r²SCAN+rVV10 relaxation, perturbation theory with a field and Allen–Feldman sums in our DFT code (100 atoms): 678 s on 16 vCPUs (AMD EPYC)."]}